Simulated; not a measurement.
{"formula": "Cs3TiCl6", "space_group": "C2/c", "property": "surface energy and band edges", "of": {"face": "(1 0 0)", "termination": "half a plane of TiCl2, with Cl at 1.68 Å beneath it as cut"}, "method": {"name": "r²SCAN+U+rVV10 (U = 1.4 eV on Ti) on a slab", "program": "dft", "known_error": "Magnets with a gap are untested, and on ten faces of other crystals ionisation energies were on average 0.8 eV too low in r²SCAN and 0.4 eV off in HSE06, and up to 1.7 and 1.1 too low. No slab in those tests had a U."}, "notes": ["The slab was started in the crystal's magnetic order, and no other was tried at the face.", "The band edges are the crystal's own, and leave out the face's states in the gap.", "The moments are sizes, for each element's outermost atoms, however deep those lie. Each is within a sphere whose radius is about 0.4 of its atom's shortest bond, so a change in that bond at the face changes the value by that alone.", "The cut leaves half of one plane on each side, and a face that ends in a whole plane can have very different values.", "The cut breaks 8.0 Cs–Cl (3.33 to 3.47 Å) and 4.0 Ti–Cl (2.43 to 2.46 Å) bonds per nm², for the two new faces together.", "The slab is bare and stoichiometric. A learned potential (PET-OMat) chose its cut and starting positions, from which r²SCAN+U+rVV10 relaxed it, with its middle held. A reconstruction may have been missed.", "The remaining notes are on the crystal's structure and ground state.", "In our tests on five chlorides and bromides, the gap in r²SCAN with a U was up to 1.5 eV too narrow.", "r²SCAN+U+rVV10 can choose the wrong magnetic order, or give one to a crystal that really has none.", "A U can give moments to a compound with one d electron that really has none, as it does the metal SrVO₃, and VO₂, whose ions really pair."], "caution": "Some of these results are doubtful; see the notes after them.", "values": {"surface_energy_J_per_m2": 0.44, "ionisation_energy_eV": 5.02, "electron_affinity_eV": 3.21, "gap_at_face_eV": 0.99, "empty_surface_states_below_conduction_bottom_eV": 0.83, "tensile_surface_stress_averaged_over_directions_N_per_m": -0.1, "outer_atoms_move_out_from_slab_middle_A": {"Cl": 0.31, "Ti": -0.61}, "moment_within_spheres_of_topmost_atoms_μB": {"Ti": 0.79}, "their_moment_within_spheres_in_the_crystal_μB": {"Ti": 0.84}}, "structure": {"cell": {"a": 26.255, "b": 7.906, "c": 12.581, "beta": 100.24}, "sites": [["Cs", "8f", 0.0519, 0.2544, 0.931], ["Cs", "8f", 0.1531, 0.3158, 0.6452], ["Cs", "8f", 0.162, 0.19, 0.298], ["Ti", "4c", 0.25, 0.25, 0], ["Ti", "4e", 0, 0.2212, 0.25], ["Cl", "8f", 0.053, 0.4458, 0.1868], ["Cl", "8f", 0.053, 0.0052, 0.6865], ["Cl", "8f", 0.0548, 0.2239, 0.4247], ["Cl", "8f", 0.1772, 0.4347, 0.9225], ["Cl", "8f", 0.185, 0.0502, 0.0358], ["Cl", "8f", 0.2497, 0.1188, 0.8226]], "relaxed_in": "r²SCAN+U+rVV10 (U = 1.4 eV on Ti)", "starting_structure": "a calculated one from the Materials Cloud three-dimensional crystals database, as copied in the data set Massive Atomic Diversity", "slab": {"atoms": 80, "thickness_A": 25.8, "surface_cell": {"a": 7.91, "b": 12.58, "gamma": 90.0}}}, "ground_state": {"method": "r²SCAN+U+rVV10", "program": "dft", "energy_above_hull_meV_per_atom": 0, "magnetic_order": "ferromagnetic", "kind_of_order_is_decided_in_this_method": false}, "notes_on_the_results": {"notes": ["Those differ slightly, which adds to the error of any difference between the runs, and can by itself fail a check.", "A calculation of the band edges in HSE06 failed.", "In the slab's middle, the orbitals that have a U started from the crystal's own filling. Near its faces they went on from a thinner slab's, which had started from that too. The free atoms were slightly shaken. Some or all of the outer Ti ions ended in another filling than the crystal's. The outer ions' other fillings weren't searched, and one may lie lower.", "Another cut of this face, which the learned potential puts about as low or lower, wasn't calculated to the end or failed a check.", "The remaining notes are on the crystal's structure and ground state.", "The magnetic order is undecided, since the lowest states are too close to rank with confidence. The spins lie 7.2 Å or more apart and hardly couple, so they would be paramagnetic at all but the lowest temperatures."]}, "run_times": {"this_property": ["The learned potential PET-OMat, first guess at the structure, which DFT may not use (40 atoms): 9 s on 4 vCPUs (Intel Xeon).", "The learned potential PET-OMat, screening and relaxations of candidate slabs, 4 runs: from 95 s (at most 96 atoms, 1 face) to 6.6 min (at most 96 atoms, 13 faces) on 16 vCPUs, summing to 14 min.", "r²SCAN+U+rVV10 relaxation in a fixed cell, 2 runs (4 k-points, spin-polarised, cell with vacuum): 5.3 min (120 atoms, 5 steps) and 8.6 min (80 atoms, 9 steps) on 32 vCPUs.", "r²SCAN+U+rVV10 relaxation in a fixed cell, 6 runs (spin-polarised): from 78 s (40 atoms, 12 k-points, 5 steps) to 14 min (40 atoms, 6 k-points, cell with vacuum, 7 steps) on 16 vCPUs, summing to 32 min.", "r²SCAN+U+rVV10 single point, 12 runs (spin-polarised): from 24 s (40 atoms, 16 k-points) to 6.5 min (80 atoms, 6 k-points, cell with vacuum) on 16 vCPUs, summing to 21 min.", "r²SCAN+U+rVV10 single point with band energies, 3 runs (spin-polarised): from 17 s (40 atoms, 6 k-points, bands at 1 k-point) to 13 min (120 atoms, 4 k-points, bands at 14 k-points, cell with vacuum) on 16 vCPUs, summing to 26 min.", "HSE06 single point with band energies (40 atoms, 6 k-points, bands at 1 k-point, spin-polarised): 75 s on 32 vCPUs (AMD EPYC).", "HSE06 single point, with its SCF unconverged, 2 runs (80 atoms, 1 k-point, spin-polarised, cell with vacuum): 3.7 to 5.4 h each on 16 vCPUs (AMD EPYC).", "r²SCAN+U+rVV10 single point, with its SCF unconverged, 4 runs (spin-polarised, cell with vacuum): from 23 min (80 atoms, 6 k-points) to 58 min (120 atoms, 4 k-points) on 32 vCPUs, summing to 3.0 h.", "r²SCAN+U+rVV10 single point, unfinished (80 atoms, 6 k-points, spin-polarised, cell with vacuum): 5.0 h on 32 vCPUs (AMD EPYC).", "HSE06 single point, unfinished (40 atoms, 6 k-points, spin-polarised, cell with vacuum): 20 h on 16 vCPUs (AMD EPYC).", "r²SCAN+U+rVV10 single point, out of memory, 3 runs (120 atoms, spin-polarised, cell with vacuum): from 12 s (4 k-points) to 59 s (20 k-points) on 32 vCPUs, summing to 90 s.", "r²SCAN+U+rVV10 single point (120 atoms, 4 k-points, spin-polarised, cell with vacuum): 97 min on 32 vCPUs (Intel Xeon).", "Together these used 809 vCPU-hours.", "These runs were for 6 cuts of its faces together."]}}